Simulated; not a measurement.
{"formula": "SrCdMn2Cl8", "space_group": "P2/m", "property": "relaxed structure and formation energy", "method": {"name": "r²SCAN+U+rVV10 (U = 1.7 eV on Mn)", "program": "dft", "known_error": "On oxides and halides with a U in our tests, it missed measured formation enthalpies by 0.03 eV per atom and volumes by 2% on average. Its competing phases and elements may have used any of our builds. Put on one zero, their energies agreed within 0.13 meV per atom in nine of ten, but about one magnetic run in fifty ended in another state."}, "notes": ["A learned potential took the relaxation's first steps, and DFT finished it. No distortion of lower symmetry was looked for, except any that an order of spins or orbitals brings, so the crystal may be unstable against one.", "The hull is built from a list of measured and predicted phases of these elements, in the same method. Most of those were relaxed by a learned potential and then loosely by DFT, which in a few left the potential's cell as it was.", "The energies of the metals with a U, and of O₂, F₂ and Cl₂, each have a shift that is fitted to measured formation enthalpies.", "A label such as Cl1 counts that element's sites, in the structure's order.", "Our list of phases has no other structure of this formula, so none was compared.", "Its gap is called direct or indirect in the zone of the magnetic cell, which is twice as large as the crystal's primitive cell and folds its bands.", "In our tests on five chlorides and bromides, the gap in r²SCAN with a U was up to 1.5 eV too narrow.", "r²SCAN+U+rVV10 can choose the wrong magnetic order, or give one to a crystal that really has none."], "values": {"formation_energy_eV_per_atom": -1.817, "energy_above_hull_meV_per_atom": 53, "band_gap_eV": 3.69, "gap_is_direct": false, "least_direct_gap_eV": 3.85, "density_g_per_cm3": 3.3, "volume_Å3_per_atom": 24.88, "magnetic_order": "antiferromagnetic", "kind_of_order_is_decided_in_this_method": true, "net_moment_μB_per_formula_unit": 0.0, "dimensions_of_bonding": 3, "is_polar": false, "nearest_neighbours_Å": {"Mn–Cl": 2.53, "Cd–Cl": 2.61, "Sr–Cl": 2.83}, "neighbours": {"Sr": "6 Cl (4 at 2.83 and 2 at 2.85 Å) [SrCl₆ octahedron, angles 83 to 97°]", "Cd": "6 Cl (4 at 2.61 and 2 at 2.71 Å) [CdCl₆ octahedron]", "Mn": "6 Cl (2 at 2.53, 2 at 2.57 and 2 at 2.58 Å) [MnCl₆ octahedron, angles 77 to 99°]", "Cl1": "2 Mn at 2.58 Å (103° apart) and 1 Sr at 2.85 Å", "Cl2": "2 Mn at 2.57 Å and 1 Cd at 2.71 Å", "Cl3": "1 Mn at 2.53 Å, 1 Cd at 2.61 Å and 1 Sr at 2.83 Å"}, "shortest_distances_of_other_pairs_Å": {"Mn–Mn": 3.8, "Sr–Cd": 3.93}, "lowest_mixture_of_other_formulas": [{"formula": "MnCl2", "space_group": "R-3m", "share_of_atoms": 0.5, "formation_energy_eV_per_atom": -1.635, "structure_is_from": "the Materials Project"}, {"formula": "CdCl2", "space_group": "R-3m", "share_of_atoms": 0.25, "formation_energy_eV_per_atom": -1.354, "structure_is_from": "the Materials Project"}, {"formula": "SrCl2", "space_group": "Pnma", "share_of_atoms": 0.25, "formation_energy_eV_per_atom": -2.857, "structure_is_by_analogy": true}], "energy_above_that_mixture_meV_per_atom": 53}, "structure": {"cell": {"a": 6.017, "b": 7.859, "c": 6.315, "beta": 90.73}, "sites": [["Sr", "1a", 0, 0, 0], ["Cd", "1b", 0, 0.5, 0], ["Mn", "2l", 0.5, 0.2582, 0.5], ["Cl", "2m", 0.2785, 0, 0.6378], ["Cl", "2n", 0.2651, 0.5, 0.6554], ["Cl", "4o", 0.2572, 0.2693, 0.17]], "relaxed_in": "r²SCAN+U+rVV10 (U = 1.7 eV on Mn)", "before_relaxation": {"source": "a calculated one from the Alexandria database", "space_group": "P2/m", "cell": {"a": 6.16, "b": 7.919, "c": 6.412, "beta": 90.75}, "sites": [["Sr", "1a", 0, 0, 0], ["Cd", "1b", 0, 0.5, 0], ["Mn", "2l", 0.5, 0.2582, 0.5], ["Cl", "2m", 0.2938, 0, 0.6485], ["Cl", "2n", 0.2819, 0.5, 0.661], ["Cl", "4o", 0.2451, 0.2683, 0.182]]}}, "notes_on_the_results": {"notes": ["Through its 6 Cl, Sr shares edges with 2 Cd, and corners with 8 Mn. Through its 6 Cl, Cd shares edges with 2 Sr, and corners with 8 Mn. Through its 6 Cl, Mn shares edges with 2 Mn, and corners with 4 Sr and 4 Cd.", "The formation energy is relative to fcc Sr (ferromagnetic in r²SCAN+rVV10, unlike the real metal; the moments lower that metal by about 8 meV per Sr atom), hcp Cd, Mn's fitted energy and Cl₂'s fitted energy.", "The SrCl₂ in the mixture lies 9 meV per atom below a measured form, which is in space group Fm-3m (COD 1541509).", "Occupations of the d shells' natural orbitals, out of 1 for each spin, with U = 1.7 eV on Mn: Mn, majority 1.00 × 4, 0.99 and minority 0.09 × 2, 0.02 × 3."]}, "run_times": {"relaxation_and_ground_state": ["The learned potential PET-OMat, first guess at the structure, which DFT may not use (12 atoms): 13 s on 4 vCPUs (Intel Xeon).", "r²SCAN+U+rVV10 single point, 5 runs (12 atoms, spin-polarised): from 12 s (24 k-points, light settings) to 34 s (36 k-points) on 4 vCPUs (Intel Xeon), summing to 97 s.", "r²SCAN+U+rVV10 single point, 18 runs (spin-polarised): from 6 s (24 atoms, 12 k-points, light settings) to 35 s (24 atoms, 72 k-points) on 16 vCPUs (Intel Xeon), summing to 4.0 min.", "r²SCAN+U+rVV10 relaxation (12 atoms, 36 k-points, spin-polarised, 6 steps): 18 s on 16 vCPUs (Intel Xeon).", "r²SCAN+U+rVV10 single point with band energies, 2 runs (24 atoms, 72 k-points, spin-polarised): 31 s (bands at 52 k-points) and 34 s (bands at 25 k-points) on 16 vCPUs.", "Together these used 94 vCPU-minutes."]}}